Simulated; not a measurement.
{"formula": "MoPdPt", "space_group": "Pnma", "property": "optical response and colour of a metal", "method": {"name": "r²SCAN", "program": "dft", "known_error": "In our tests on 21 metals, its reflectance near 633 nm missed the measured one by 4 percentage points in the median, but by 19 to 28 in copper, TiN and AuAl₂, and in an earlier test by 38 in VN."}, "notes": ["The spectrum is that of independent particles, without local fields or spin–orbit coupling. The free electrons' damping isn't calculated, but taken as 0.1 eV. The transitions between bands are smeared by 0.1 eV, and their lifetimes, which would smooth peaks and dips, are left out.", "A reflectance is a flat surface's at normal incidence, and the colour is that of its mirror reflection in daylight. They and ε are means over polarisations. The film is free-standing and has that mean ε, and the sunlight is AM1.5G. The sphere is far smaller than the wavelength, and a value for a range is a mean over photon energy. The dip is the lowest clear local minimum from 390 to 750 nm, and its place is only rough.", "The lowest plasmon is taken as the first energy at which ε₁ rises through zero with an ε₂ under 2, or under 5 if that zero is sharp."], "values": {"unscreened_plasma_energy_of_free_electrons_eV": 5.36, "least_unscreened_plasma_energy_over_polarisations_eV": 3.78, "polarisation_of_plasmon_and_onset": "along a", "lowest_plasmon_eV": null, "interband_onset_eV": null, "reflectance_percent": {"450 nm": 64, "550 nm": 61, "633 nm": 61, "650 nm": 61}, "permittivity_at_633_nm": {"ε1": 4.7, "ε2": 36}, "dip_in_reflectance": {"wavelength_nm": 710, "reflectance_percent": 60}, "interband_ε2": {"0.5 eV": 47, "0.75 eV": 51, "1 eV": 57, "1.25 eV": 42, "1.5 eV": 34, "2 eV": 35, "3 eV": 32, "5 eV": 7.5}, "colour_CIELAB": {"L*": 82, "a*": 1, "b*": -3, "C*": 3}, "sunlight_absorbed_by_an_opaque_piece_percent": 35, "daylight_through_a_10_nm_film_percent": 11, "width_of_hyperbolic_range_eV": 0.0, "absorption_of_a_small_sphere_in_water_um2_per_um3": {"400 to 700 nm": 7.4, "700 to 1350 nm": 3.3}, "mean_interband_ε2_from_800_to_2500_nm": 47}, "structure": {"cell": {"a": 5.514, "b": 3.94, "c": 8.26}, "sites": [["Mo", "4c", 0.125, 0.25, 0.2465], ["Pd", "4c", 0.124, 0.25, 0.5841], ["Pt", "4c", 0.1252, 0.25, 0.9126]], "relaxed_in": "r²SCAN", "starting_structure": "a calculated one from the Open Quantum Materials Database"}, "ground_state": {"method": "r²SCAN", "program": "dft", "energy_above_hull_meV_per_atom": 3, "magnetic_order": "none"}, "notes_on_the_results": {"notes": ["The free electrons' plasma energy is 5.36 eV (6.9 along a, 5.0 along b and 3.8 along c). The plasmon is given for light polarised along a, where the crystal conducts best. That polarisation's ε₁ first rises through zero at 2.02 eV, but with an ε₂ of 30 that is too damped to count as a plasmon. That polarisation has no plasmon up to 24 eV.", "For light polarised along a, the ε₂ of the transitions between bands is already over 1 at 0.3 eV, the lowest energy that is looked at, so no onset is given.", "At 633 nm, by axis, ε is −0.53 + 30i along a, 3.9 + 34i along b and 11 + 45i along c. Depending on the polarisation, it reflects 60% along a, 60% along b and 63% along c, a contrast of 3 points.", "The absorption of a small sphere of it in water has no strong, clear peak between 0.5 and 5 eV, but rises to 59 μm² per μm³ by 5 eV. The sphere's plasmon needs ε₁ near −3.5 and a small ε₂.", "From 0.53 eV to 2.02 eV, ε₁ is negative for one polarisation and positive for another, and that is the widest of several such stretches. But to count as hyperbolic it has to be larger in size than ε₂ in both, and no such range is 0.05 eV wide. Within that stretch it comes nearest at 0.67 eV, where ε is −64 + 77i along a, −21 + 67i along b and 28 + 34i along c."]}, "run_times": {"this_property": ["r²SCAN single point with independent-particle optics (12 atoms, 336 k-points, 168-point k-mesh for the optics, 219 bands, k·p interpolation between the k-points): 11 min on 4 vCPUs (Intel Xeon)."]}}